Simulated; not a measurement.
{"formula": "GaGeS", "space_group": "R-3m", "property": "Seebeck coefficient against doping and temperature", "of": {"carriers": "holes"}, "method": {"name": "Boltzmann equation at a constant relaxation time, on HSE06's bands with spin–orbit coupling, as our own script fitted them to its levels and r²SCAN's", "program": "The DFT code and BoltzTraP2 26.3.1", "known_error": "In our tests on 16 doped crystals with gaps under 1 eV in r²SCAN, it missed 66 measured coefficients by 20 μV/K in the median, and nine in ten by under 70. Our checks add no k-points between the lines that a note describes, so a value can occasionally be off by several times what they show, above all where many bands cross near an edge, as in a supercell."}, "notes": ["Each mass is that of one parabolic band with as many holes and the same conductivity or Seebeck coefficient. Those are of the holes alone, and count the undoped crystal's own among them.", "While one sign of carrier conducts, the coefficient depends on how the relaxation time changes with energy, and not on its length. The second set of values has scattering in proportion to the density of states, which in doped crystals missed measurements by more, nearly always falling short, and sometimes had the wrong sign.", "Doping only moves the Fermi level in the static crystal's bands, which is crude at 10²¹ per cm³. Phonon drag and polarons are left out, and whether the crystal can be so doped or so heated isn't calculated."], "caution": "Some of these results are doubtful; see the notes after them.", "structure": {"cell": {"a": 3.765, "c": 32.453}, "sites": [["Ga", "6c", 0, 0, 0.2447], ["Ge", "6c", 0, 0, 0.3192], ["S", "6c", 0, 0, 0.1185]], "relaxed_in": "r²SCAN+rVV10", "starting_structure": "a calculated one from the Alexandria database"}, "values": {"net_doping_per_cm3": [1e+18, 1e+19, 1e+20, 1e+21], "seebeck_coefficient_microvolt_per_K": {"300 K": [399, 203, 52, null], "600 K": [478, 284, 121, null], "900 K": [344, 345, 175, null]}, "seebeck_coefficient_with_scattering_by_density_of_states_microvolt_per_K": {"300 K": [378, 180, 19, null], "600 K": [435, 244, 69, null], "900 K": [-1, 283, 118, null]}, "seebeck_coefficient_by_axis_microvolt_per_K": {"a": {"300 K": [399, 203, 52, null], "600 K": [478, 284, 121, null], "900 K": [388, 346, 174, null]}, "c": {"300 K": [null, null, null, null], "600 K": [null, null, null, null], "900 K": [-579, null, null, null]}}, "conductivity_over_relaxation_time_1e18_per_ohm_m_s": {"300 K": [0.1, 1.0, 6.6, null], "600 K": [0.081, 0.79, 6.3, null], "900 K": [0.094, 0.69, 6.1, null]}, "conductivity_over_relaxation_time_by_axis_1e18_per_ohm_m_s": {"a": {"300 K": [0.16, 1.5, 9.9, null], "600 K": [0.12, 1.2, 9.4, null], "900 K": [0.13, 1.0, 9.1, null]}, "c": {"300 K": [null, null, null, null], "600 K": [null, null, null, null], "900 K": [0.013, null, null, null]}}, "undoped_seebeck_coefficient_microvolt_per_K": {"300 K": -176, "600 K": -134, "900 K": -103}, "undoped_seebeck_coefficient_with_scattering_by_density_of_states_microvolt_per_K": {"300 K": -926, "600 K": -480, "900 K": -328}, "undoped_seebeck_coefficient_by_axis_microvolt_per_K": {"a": {"300 K": 63, "600 K": -12, "900 K": -22}, "c": {"300 K": -1226, "600 K": -675, "900 K": -490}}, "undoped_conductivity_over_relaxation_time_1e18_per_ohm_m_s": {"300 K": 3.5e-06, "600 K": 0.0051, "900 K": 0.073}, "undoped_conductivity_over_relaxation_time_by_axis_1e18_per_ohm_m_s": {"a": {"300 K": 4.3e-06, "600 K": 0.0063, "900 K": 0.09}, "c": {"300 K": 2e-06, "600 K": 0.0028, "900 K": 0.038}}, "undoped_carriers_of_each_sign_per_cm3": {"300 K": 14000000000000.0, "600 K": 2.3e+16, "900 K": 3.8e+17}, "fermi_level_below_the_valence_band_top_eV": {"300 K": [-0.07, 0.0, 0.13, null], "600 K": [-0.19, -0.06, 0.11, null], "900 K": [-0.31, -0.14, 0.08, null]}, "conductivity_mass_in_electron_masses": {"300 K": [0.27, 0.28, 0.43, null], "600 K": [0.35, 0.36, 0.45, null], "900 K": [0.4, 0.41, 0.46, null]}, "seebeck_mass_in_electron_masses": {"300 K": [0.48, 0.46, 0.38, null], "600 K": [0.45, 0.45, 0.49, null], "900 K": [0.49, 0.5, 0.55, null]}, "highest_power_factor_over_relaxation_time_1e10_W_per_m_K2_s": {"300 K": 4.4, "600 K": 13, "900 K": 23}, "doping_at_that_power_factor_per_cm3": {"300 K": 3e+20, "600 K": 4e+20, "900 K": 3e+20}, "seebeck_coefficient_at_that_power_factor_microvolt_per_K": {"300 K": 49, "600 K": 81, "900 K": 110}, "with_a_coefficient_of_at_least_100_microvolt_per_K": {"highest_power_factor_over_relaxation_time_1e10_W_per_m_K2_s": {"300 K": 4.2, "600 K": 11}, "doping_at_that_power_factor_per_cm3": {"300 K": 1e+19, "600 K": 2e+20}, "seebeck_coefficient_at_that_power_factor_microvolt_per_K": {"300 K": 174, "600 K": 100}}, "gap_of_these_bands_eV": 0.67}, "ground_state": {"method": "r²SCAN+rVV10", "program": "dft", "energy_above_hull_meV_per_atom": 50, "magnetic_order": "none"}, "notes_on_the_results": {"notes": ["The bands are r²SCAN's, corrected by a fit to HSE06's own levels at 49 k-points. Near the edges the fit misses a point that is left out of it by about 1 meV, on average.", "The bands have a gap of 0.67 eV, against a gap of 0.33 eV in r²SCAN with spin–orbit coupling.", "Within 0.3 eV of their top, the valence bands have maxima at Γ (one valley) and at the zone-boundary point k = (0, 0, 1.5) (one valley, 0.21 eV lower). Here k is in the reciprocal axes of the conventional cell. Valleys with a barrier of under 15 meV between them count as one. Where two bands cross, the interpolation can make the crossing look like a valley.", "The sums count the calculated bands' states within 1.2 eV of the band edges, with BoltzTraP2's limit on the Fermi function's argument (fd._FD_XMAX) set to 60. For the second set, our script finds the mean squared velocity at each energy in bins of 0.005 meV, on up to eight randomly shifted k-meshes.", "BoltzTraP2 interpolated the bands from 228 k-points that symmetry leaves distinct, and misses further points near the edges by about 1 meV. The crystal's lattice planes lie up to 10.8 Å apart, so each k-point near a band edge was put on a line of 12 across the zone, at right angles to those planes. As a check, the sums were repeated with lines of half as many, and with a Fourier series that is smoother from one line to the next, each time with other random shifts. That changes the given tables of Seebeck coefficients and conductivities by 5% or less, with a coefficient's size taken as at least 86 μV/K and at most 500. Any that it changes by over 5%, or doesn't give, is null, as is an axis's coefficient wherever its conductivity is. So is any mass or power factor that rests on one, or itself changes by over 10%, or whose best doping isn't settled. The values along an axis are null wherever it conducts under 2% as well as the best, since the fit's errors of a few meV can exceed the bands' own dispersion along it.", "The undoped crystal's own electrons and holes change the coefficient by 10 μV/K or more up to 10¹⁸ per cm³ at 900 K, and the second set's often at heavier doping and lower temperature too. Those values hang on the gap, and on giving electrons and holes the same relaxation time.", "The undoped values hang on the gap, and the coefficient above all on the assumption that electrons and holes have the same relaxation time. At 300 and 600 K they hold only for a perfect crystal, since a real one's defects can outnumber so few carriers.", "A Seebeck coefficient is also null where the Fermi level would lie over 0.5 eV beyond the gap, which wasn't calculated.", "The values without an axis are for grains of all orientations side by side. It can conduct under 5% as well along c as it does at best, so the coefficient there is of little use, and a few carriers of the other sign can set it.", "The highest power factor is sought among the dopings of 10¹⁷ to 10²¹ per cm³ that give the coefficient the carriers' own sign, and leave the Fermi level within 0.5 eV of the gap. At 300 and 600 K its coefficient is under 100 μV/K in size, so the carriers' own conduction of heat would leave a poor thermoelectric.", "The remaining notes are on the crystal's structure and ground state.", "In r²SCAN+rVV10, a gap as narrow as this crystal's is often half the real one, or less."]}, "run_times": {"this_property": ["r²SCAN single point, 2 runs (6 atoms): 7 s (100 k-points) and 11 s (432 k-points) on 4 vCPUs (AMD EPYC).", "r²SCAN single point with band energies, 2 runs (6 atoms, 169 k-points): 6 s (bands at 7 k-points) and 12 s (bands at 89 k-points) on 4 vCPUs (AMD EPYC).", "r²SCAN+SOC single point with band energies, 3 runs (6 atoms, 169 k-points): from 4 s (bands at 23 k-points) to 8 s (bands at 49 k-points) on 16 vCPUs, summing to 18 s.", "r²SCAN+SOC single point with band energies, 2 runs (6 atoms, 169 k-points): 14 s (bands at 8 k-points) and 16 s (bands at 6 k-points) on 4 vCPUs (Intel Xeon).", "Gaussian-process model of a hybrid's correction to the bands, 3 runs: 1 s each on 4 vCPUs (AMD EPYC), summing to 3 s.", "HSE06+SOC single point with band energies, 2 runs (6 atoms, 49 k-points, light settings): 61 s (bands at 23 k-points) and 83 s (bands at 18 k-points) on 16 vCPUs (Intel Xeon).", "r²SCAN+SOC single point with band energies (6 atoms, 169 k-points, bands at 107 k-points): 10 s on 16 vCPUs (Intel Xeon).", "BoltzTraP2, band interpolation and Boltzmann transport, 3 runs (6 atoms, 5 bands): from 6 s to 10 s (both of those: 228 irreducible k-points) on 4 vCPUs (AMD EPYC), summing to 25 s.", "BoltzTraP2, band interpolation and search for valleys (6 atoms, 5 bands, 127 irreducible k-points): 4 s on 4 vCPUs (AMD EPYC).", "Together these used 52 vCPU-minutes."]}}